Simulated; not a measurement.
{"formula": "Na2NbPN4", "space_group": "I-4", "property": "band gap", "method": {"name": "HSE06, without phonons or spin–orbit coupling, but for the values that name the coupling", "program": "dft", "known_error": "In our tests on 150 semiconductors to which it gave 1 to 4 eV, HSE06 missed the measured gap by 0.3 eV on average, and was up to about 1 eV too narrow in ionic ones."}, "notes": ["HSE06's band edges were sought on its k-mesh, at points where the ground state's bands lie at or near their edges, and where its own levels pointed to a narrower gap. So a place that symmetry doesn't fix is usually taken from those bands, and is only rough.", "Coordinates of k are in the reciprocal axes of the conventional cell."], "structure": {"cell": {"a": 5.195, "c": 8.006}, "sites": [["Na", "2a", 0, 0, 0], ["Na", "2c", 0, 0.5, 0.25], ["Nb", "2b", 0, 0, 0.5], ["P", "2d", 0, 0.5, 0.75], ["N", "8g", 0.136, 0.2767, 0.6343]], "relaxed_in": "r²SCAN", "starting_structure": "a calculated one from the Alexandria database"}, "values": {"band_gap_eV": 3.59, "gap_type": "indirect", "valence_top_at": "near k = (0.06, 0.57, 0)", "conduction_bottom_at": "zone-boundary point k = (0, 0, 1)", "least_direct_gap_eV": 4.0, "least_direct_gap_at": "near k = (0.15, 0.07, 1)", "band_gap_with_spin_orbit_eV": 3.57}, "ground_state": {"method": "r²SCAN", "program": "dft", "energy_above_hull_meV_per_atom": 37, "band_gap_eV": 2.78, "magnetic_order": "none"}, "notes_on_the_results": {"notes": ["The gap with spin–orbit coupling is HSE06's, less the 0.02 eV that the coupling takes from the gap in r²SCAN on this structure."]}, "run_times": {"this_property": ["HSE06 single point with band energies (8 atoms, 5×5×5 k-mesh, bands at 6 k-points): 12 s on 16 vCPUs (Intel Xeon).", "r²SCAN+SOC single point with band energies (8 atoms, 72 k-points, with a search for the band edges over many further k-points): 15 s on 16 vCPUs (Intel Xeon).", "Together these used 7.2 vCPU-minutes.", "Of these, the runs added for a study of the band edges with spin–orbit coupling (methods run: r²SCAN+SOC) used 4.0 vCPU-minutes.", "A calculation may also rest on runs that weren't added for it."]}}